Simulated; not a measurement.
{"series": "Responses to fields and strains: AlN with 4 B on cation sites, in a cell of 48 formula units, stress-free", "what_changes": "the dopants' arrangement", "about": "These values are gathered from the members' own records, and the series may have further members that aren't given here. A pair of members is compared in the methods that have both. The methods disagree on it if two put it in opposite orders, each by more than any stated margin, and it's otherwise too close to tell if one is within that margin. Signs are counted likewise. A percentage is null where the mean size is within the margin. Agreement between methods doesn't show that they're right.", "quantities": [{"quantity": "the wurtzite phase's static permittivity along c", "methods_and_checks": ["DFT, for one domain at 0 K, from structures that the learned potential PET-MAD proposed. Each functional has its own relaxations. Against measurements, the static permittivity of stress-free cells in r²SCAN+rVV10 had errors of −35 to +15% (9 values) in AlN and its alloys."], "members": [{"member": "in quasi-random arrangement 1", "r²SCAN+rVV10": 9.61, "r²SCAN": 9.65, "PBEsol": 10.18, "LDA": 9.89, "HSE06": 9.52}, {"member": "in quasi-random arrangement 2", "r²SCAN+rVV10": 9.53, "r²SCAN": 9.56, "PBEsol": 10.11, "LDA": 9.82, "HSE06": 9.45}, {"member": "in quasi-random arrangement 3", "r²SCAN+rVV10": 9.54, "r²SCAN": 9.58, "PBEsol": 10.12, "LDA": 9.83, "HSE06": 9.46}, {"member": "in quasi-random arrangement 4", "r²SCAN+rVV10": 9.57, "r²SCAN": 9.61, "PBEsol": 10.14, "LDA": 9.85, "HSE06": 9.48}, {"member": "filling adjacent basal planes in turn", "r²SCAN+rVV10": 9.39, "r²SCAN": 9.42, "PBEsol": 10.02, "LDA": 9.75, "HSE06": 9.36}, {"member": "confined to every second basal plane", "r²SCAN+rVV10": 9.41, "r²SCAN": 9.43, "PBEsol": 10.01, "LDA": 9.74, "HSE06": 9.35}, {"member": "filling whole columns along c", "r²SCAN+rVV10": 9.43, "r²SCAN": 9.46, "PBEsol": 10.05, "LDA": 9.77, "HSE06": 9.38}], "agreement": {"margin": 0.05, "all methods": {"on_each_member's_sign": {"agree": 7, "disagree": 0}, "on_each_pair's_order": {"agree": 13, "disagree": 0, "too_close_to_tell": 8}}, "r²SCAN against r²SCAN+rVV10": {"on_each_member's_sign": {"agree": 7, "disagree": 0}, "on_each_pair's_order": {"agree": 14, "disagree": 0, "too_close_to_tell": 7}, "mean_difference": 0.0329, "mean_absolute_difference_as_percent_of_the_mean_size": 0.3, "mean_absolute_difference_in_changes_between_members_as_percent_of_their_mean_size": 8.3}, "PBEsol against r²SCAN+rVV10": {"on_each_member's_sign": {"agree": 7, "disagree": 0}, "on_each_pair's_order": {"agree": 14, "disagree": 0, "too_close_to_tell": 7}, "mean_difference": 0.593, "mean_absolute_difference_as_percent_of_the_mean_size": 6.2, "mean_absolute_difference_in_changes_between_members_as_percent_of_their_mean_size": 27.5}, "LDA against r²SCAN+rVV10": {"on_each_member's_sign": {"agree": 7, "disagree": 0}, "on_each_pair's_order": {"agree": 13, "disagree": 0, "too_close_to_tell": 8}, "mean_difference": 0.31, "mean_absolute_difference_as_percent_of_the_mean_size": 3.3, "mean_absolute_difference_in_changes_between_members_as_percent_of_their_mean_size": 36.7}, "HSE06 against r²SCAN+rVV10": {"on_each_member's_sign": {"agree": 7, "disagree": 0}, "on_each_pair's_order": {"agree": 14, "disagree": 0, "too_close_to_tell": 7}, "mean_difference": -0.0686, "mean_absolute_difference_as_percent_of_the_mean_size": 0.7, "mean_absolute_difference_in_changes_between_members_as_percent_of_their_mean_size": 25.7}}}, {"quantity": "the wurtzite phase's e33, in C/m²", "methods_and_checks": ["DFT, for one domain at 0 K, from structures that the learned potential PET-MAD proposed. Each functional has its own relaxations. Against measurements, the constants e of stress-free cells in r²SCAN+rVV10 had errors of −13 to +24% (14 values) in AlN and its alloys."], "members": [{"member": "in quasi-random arrangement 1", "r²SCAN+rVV10": 1.39, "r²SCAN": 1.33, "PBEsol": 1.51, "LDA": 1.58, "HSE06": 1.44}, {"member": "in quasi-random arrangement 2", "r²SCAN+rVV10": 1.43, "r²SCAN": 1.38, "PBEsol": 1.54, "LDA": 1.6, "HSE06": 1.47}, {"member": "in quasi-random arrangement 3", "r²SCAN+rVV10": 1.42, "r²SCAN": 1.37, "PBEsol": 1.53, "LDA": 1.6, "HSE06": 1.47}, {"member": "in quasi-random arrangement 4", "r²SCAN+rVV10": 1.4, "r²SCAN": 1.34, "PBEsol": 1.51, "LDA": 1.58, "HSE06": 1.45}, {"member": "filling adjacent basal planes in turn", "r²SCAN+rVV10": 1.51, "r²SCAN": 1.46, "PBEsol": 1.6, "LDA": 1.66, "HSE06": 1.55}, {"member": "confined to every second basal plane", "r²SCAN+rVV10": 1.46, "r²SCAN": 1.41, "PBEsol": 1.56, "LDA": 1.62, "HSE06": 1.5}, {"member": "filling whole columns along c", "r²SCAN+rVV10": 1.49, "r²SCAN": 1.44, "PBEsol": 1.6, "LDA": 1.66, "HSE06": 1.53}], "agreement": {"margin": 0.015, "all methods": {"on_each_member's_sign": {"agree": 7, "disagree": 0}, "on_each_pair's_order": {"agree": 18, "disagree": 0, "too_close_to_tell": 3}}, "r²SCAN against r²SCAN+rVV10": {"on_each_member's_sign": {"agree": 7, "disagree": 0}, "on_each_pair's_order": {"agree": 19, "disagree": 0, "too_close_to_tell": 2}, "mean_difference": -0.0529, "mean_absolute_difference_as_percent_of_the_mean_size": 3.7, "mean_absolute_difference_in_changes_between_members_as_percent_of_their_mean_size": 8.6}, "PBEsol against r²SCAN+rVV10": {"on_each_member's_sign": {"agree": 7, "disagree": 0}, "on_each_pair's_order": {"agree": 18, "disagree": 0, "too_close_to_tell": 3}, "mean_difference": 0.107, "mean_absolute_difference_as_percent_of_the_mean_size": 7.4, "mean_absolute_difference_in_changes_between_members_as_percent_of_their_mean_size": 19.0}, "LDA against r²SCAN+rVV10": {"on_each_member's_sign": {"agree": 7, "disagree": 0}, "on_each_pair's_order": {"agree": 18, "disagree": 0, "too_close_to_tell": 3}, "mean_difference": 0.171, "mean_absolute_difference_as_percent_of_the_mean_size": 11.9, "mean_absolute_difference_in_changes_between_members_as_percent_of_their_mean_size": 29.3}, "HSE06 against r²SCAN+rVV10": {"on_each_member's_sign": {"agree": 7, "disagree": 0}, "on_each_pair's_order": {"agree": 19, "disagree": 0, "too_close_to_tell": 2}, "mean_difference": 0.0443, "mean_absolute_difference_as_percent_of_the_mean_size": 3.1, "mean_absolute_difference_in_changes_between_members_as_percent_of_their_mean_size": 10.3}}}, {"quantity": "the wurtzite phase's d33 with its plane clamped, in pm/V", "methods_and_checks": ["DFT, for one domain at 0 K, from structures that the learned potential PET-MAD proposed. Each functional has its own relaxations. Against measurements, the constants d of stress-free cells in r²SCAN+rVV10 had errors of −22 to +28% (9 values) in AlN and its alloys."], "members": [{"member": "in quasi-random arrangement 1", "r²SCAN+rVV10": 3.51, "r²SCAN": 3.38, "PBEsol": 4.12, "LDA": 4.1, "HSE06": 3.66}, {"member": "in quasi-random arrangement 2", "r²SCAN+rVV10": 3.59, "r²SCAN": 3.47, "PBEsol": 4.17, "LDA": 4.15, "HSE06": 3.72}, {"member": "in quasi-random arrangement 3", "r²SCAN+rVV10": 3.57, "r²SCAN": 3.46, "PBEsol": 4.15, "LDA": 4.13, "HSE06": 3.7}, {"member": "in quasi-random arrangement 4", "r²SCAN+rVV10": 3.51, "r²SCAN": 3.39, "PBEsol": 4.11, "LDA": 4.09, "HSE06": 3.66}, {"member": "filling adjacent basal planes in turn", "r²SCAN+rVV10": 3.81, "r²SCAN": 3.7, "PBEsol": 4.35, "LDA": 4.31, "HSE06": 3.93}, {"member": "confined to every second basal plane", "r²SCAN+rVV10": 3.66, "r²SCAN": 3.55, "PBEsol": 4.22, "LDA": 4.19, "HSE06": 3.78}, {"member": "filling whole columns along c", "r²SCAN+rVV10": 3.78, "r²SCAN": 3.67, "PBEsol": 4.41, "LDA": 4.38, "HSE06": 3.92}], "agreement": {"margin": 0.05, "all methods": {"on_each_member's_sign": {"agree": 7, "disagree": 0}, "on_each_pair's_order": {"agree": 14, "disagree": 0, "too_close_to_tell": 7}}, "r²SCAN against r²SCAN+rVV10": {"on_each_member's_sign": {"agree": 7, "disagree": 0}, "on_each_pair's_order": {"agree": 18, "disagree": 0, "too_close_to_tell": 3}, "mean_difference": -0.116, "mean_absolute_difference_as_percent_of_the_mean_size": 3.2, "mean_absolute_difference_in_changes_between_members_as_percent_of_their_mean_size": 5.9}, "PBEsol against r²SCAN+rVV10": {"on_each_member's_sign": {"agree": 7, "disagree": 0}, "on_each_pair's_order": {"agree": 14, "disagree": 0, "too_close_to_tell": 7}, "mean_difference": 0.586, "mean_absolute_difference_as_percent_of_the_mean_size": 16.1, "mean_absolute_difference_in_changes_between_members_as_percent_of_their_mean_size": 25.5}, "LDA against r²SCAN+rVV10": {"on_each_member's_sign": {"agree": 7, "disagree": 0}, "on_each_pair's_order": {"agree": 14, "disagree": 0, "too_close_to_tell": 7}, "mean_difference": 0.56, "mean_absolute_difference_as_percent_of_the_mean_size": 15.4, "mean_absolute_difference_in_changes_between_members_as_percent_of_their_mean_size": 28.8}, "HSE06 against r²SCAN+rVV10": {"on_each_member's_sign": {"agree": 7, "disagree": 0}, "on_each_pair's_order": {"agree": 16, "disagree": 0, "too_close_to_tell": 5}, "mean_difference": 0.134, "mean_absolute_difference_as_percent_of_the_mean_size": 3.7, "mean_absolute_difference_in_changes_between_members_as_percent_of_their_mean_size": 10.5}}}, {"quantity": "the wurtzite phase's thickness coupling kt², in %", "methods_and_checks": ["DFT, for one domain at 0 K, from structures that the learned potential PET-MAD proposed. Each functional has its own relaxations. Against measurements, the coupling of stress-free cells in r²SCAN+rVV10 had errors of −4 to +94% (7 values) in AlN and its alloys."], "members": [{"member": "in quasi-random arrangement 1", "r²SCAN+rVV10": 5.4, "r²SCAN": 5.0, "PBEsol": 6.5, "LDA": 6.9, "HSE06": 5.9}, {"member": "in quasi-random arrangement 2", "r²SCAN+rVV10": 5.7, "r²SCAN": 5.3, "PBEsol": 6.7, "LDA": 7.1, "HSE06": 6.1}, {"member": "in quasi-random arrangement 3", "r²SCAN+rVV10": 5.7, "r²SCAN": 5.3, "PBEsol": 6.6, "LDA": 7.0, "HSE06": 6.1}, {"member": "in quasi-random arrangement 4", "r²SCAN+rVV10": 5.5, "r²SCAN": 5.1, "PBEsol": 6.5, "LDA": 6.9, "HSE06": 5.9}, {"member": "filling adjacent basal planes in turn", "r²SCAN+rVV10": 6.5, "r²SCAN": 6.1, "PBEsol": 7.3, "LDA": 7.6, "HSE06": 6.8}, {"member": "confined to every second basal plane", "r²SCAN+rVV10": 6.0, "r²SCAN": 5.7, "PBEsol": 6.9, "LDA": 7.3, "HSE06": 6.4}, {"member": "filling whole columns along c", "r²SCAN+rVV10": 6.3, "r²SCAN": 5.9, "PBEsol": 7.3, "LDA": 7.8, "HSE06": 6.7}], "agreement": {"margin": 0.15, "all methods": {"on_each_member's_sign": {"agree": 7, "disagree": 0}, "on_each_pair's_order": {"agree": 16, "disagree": 1, "too_close_to_tell": 4}}, "r²SCAN against r²SCAN+rVV10": {"on_each_member's_sign": {"agree": 7, "disagree": 0}, "on_each_pair's_order": {"agree": 19, "disagree": 0, "too_close_to_tell": 2}, "mean_difference": -0.386, "mean_absolute_difference_as_percent_of_the_mean_size": 6.6, "mean_absolute_difference_in_changes_between_members_as_percent_of_their_mean_size": 5.8}, "PBEsol against r²SCAN+rVV10": {"on_each_member's_sign": {"agree": 7, "disagree": 0}, "on_each_pair's_order": {"agree": 16, "disagree": 0, "too_close_to_tell": 5}, "mean_difference": 0.957, "mean_absolute_difference_as_percent_of_the_mean_size": 16.3, "mean_absolute_difference_in_changes_between_members_as_percent_of_their_mean_size": 23.1}, "LDA against r²SCAN+rVV10": {"on_each_member's_sign": {"agree": 7, "disagree": 0}, "on_each_pair's_order": {"agree": 16, "disagree": 1, "too_close_to_tell": 4}, "mean_difference": 1.36, "mean_absolute_difference_as_percent_of_the_mean_size": 23.1, "mean_absolute_difference_in_changes_between_members_as_percent_of_their_mean_size": 32.7}, "HSE06 against r²SCAN+rVV10": {"on_each_member's_sign": {"agree": 7, "disagree": 0}, "on_each_pair's_order": {"agree": 18, "disagree": 0, "too_close_to_tell": 3}, "mean_difference": 0.4, "mean_absolute_difference_as_percent_of_the_mean_size": 6.8, "mean_absolute_difference_in_changes_between_members_as_percent_of_their_mean_size": 11.5}}}, {"quantity": "the wurtzite phase's C33, in GPa", "methods_and_checks": ["DFT, for one domain at 0 K, from structures that the learned potential PET-MAD proposed. Each functional has its own relaxations. Against measurements, the stiffness of stress-free cells in r²SCAN+rVV10 had errors of −16 to +14% (19 values) in AlN and its alloys."], "members": [{"member": "in quasi-random arrangement 1", "r²SCAN+rVV10": 396.0, "r²SCAN": 394.0, "PBEsol": 367.0, "LDA": 385.0, "HSE06": 394.0}, {"member": "in quasi-random arrangement 2", "r²SCAN+rVV10": 397.0, "r²SCAN": 396.0, "PBEsol": 369.0, "LDA": 386.0, "HSE06": 396.0}, {"member": "in quasi-random arrangement 3", "r²SCAN+rVV10": 398.0, "r²SCAN": 397.0, "PBEsol": 369.0, "LDA": 386.0, "HSE06": 396.0}, {"member": "in quasi-random arrangement 4", "r²SCAN+rVV10": 397.0, "r²SCAN": 396.0, "PBEsol": 369.0, "LDA": 386.0, "HSE06": 396.0}, {"member": "filling adjacent basal planes in turn", "r²SCAN+rVV10": 397.0, "r²SCAN": 396.0, "PBEsol": 367.0, "LDA": 385.0, "HSE06": 394.0}, {"member": "confined to every second basal plane", "r²SCAN+rVV10": 399.0, "r²SCAN": 398.0, "PBEsol": 370.0, "LDA": 387.0, "HSE06": 397.0}, {"member": "filling whole columns along c", "r²SCAN+rVV10": 393.0, "r²SCAN": 392.0, "PBEsol": 363.0, "LDA": 380.0, "HSE06": 391.0}], "agreement": {"margin": 1.5, "all methods": {"on_each_member's_sign": {"agree": 7, "disagree": 0}, "on_each_pair's_order": {"agree": 8, "disagree": 0, "too_close_to_tell": 13}}, "r²SCAN against r²SCAN+rVV10": {"on_each_member's_sign": {"agree": 7, "disagree": 0}, "on_each_pair's_order": {"agree": 11, "disagree": 0, "too_close_to_tell": 10}, "mean_difference": -1.14, "mean_absolute_difference_as_percent_of_the_mean_size": 0.3, "mean_absolute_difference_in_changes_between_members_as_percent_of_their_mean_size": 13.6}, "PBEsol against r²SCAN+rVV10": {"on_each_member's_sign": {"agree": 7, "disagree": 0}, "on_each_pair's_order": {"agree": 9, "disagree": 0, "too_close_to_tell": 12}, "mean_difference": -29.0, "mean_absolute_difference_as_percent_of_the_mean_size": 7.3, "mean_absolute_difference_in_changes_between_members_as_percent_of_their_mean_size": 45.5}, "LDA against r²SCAN+rVV10": {"on_each_member's_sign": {"agree": 7, "disagree": 0}, "on_each_pair's_order": {"agree": 8, "disagree": 0, "too_close_to_tell": 13}, "mean_difference": -11.7, "mean_absolute_difference_as_percent_of_the_mean_size": 3.0, "mean_absolute_difference_in_changes_between_members_as_percent_of_their_mean_size": 40.9}, "HSE06 against r²SCAN+rVV10": {"on_each_member's_sign": {"agree": 7, "disagree": 0}, "on_each_pair's_order": {"agree": 9, "disagree": 0, "too_close_to_tell": 12}, "mean_difference": -1.86, "mean_absolute_difference_as_percent_of_the_mean_size": 0.5, "mean_absolute_difference_in_changes_between_members_as_percent_of_their_mean_size": 36.4}}}]}